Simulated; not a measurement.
{"formula": "Sc6MgCu5", "space_group": "Cmmm", "property": "relaxed structure and formation energy", "method": {"name": "r²SCAN", "program": "dft", "known_error": "On alloys and other crystals with few anions or none in our tests, it missed measured formation enthalpies by 0.05 eV per atom and volumes by 1.5% on average. Its competing phases and elements may have used any of our builds. Put on one zero, their energies agreed within 0.13 meV per atom in nine of ten, but about one magnetic run in fifty ended in another state."}, "notes": ["A learned potential took the relaxation's first steps, and DFT finished it. No distortion of lower symmetry was looked for, except any that an order of spins or orbitals brings, so the crystal may be unstable against one.", "The hull is built from a list of measured and predicted phases of these elements, in the same method. Most of those were relaxed by a learned potential and then loosely by DFT, which in a few left the potential's cell as it was.", "In our tests the cohesive energies of 22 transition metals missed by 0.4 eV per atom on average, and a compound carries its elements' errors in proportion.", "The states at the Fermi level are averaged over about 0.1 eV.", "A label such as Sc1 counts that element's sites, in the structure's order.", "The formation energy is relative to hcp Sc (ferromagnetic in r²SCAN, unlike the real metal; the moments lower that metal by about 40 meV per Sc atom), hcp Mg and fcc Cu.", "Our list of phases has no other structure of this formula, so none was compared."], "structure": {"cell": {"a": 4.636, "b": 13.983, "c": 6.598}, "sites": [["Sc", "4k", 0, 0, 0.2668], ["Sc", "8n", 0, 0.3271, 0.2547], ["Mg", "2b", 0.5, 0, 0], ["Cu", "2c", 0.5, 0, 0.5], ["Cu", "4i", 0, 0.1528, 0], ["Cu", "4j", 0, 0.1666, 0.5]], "relaxed_in": "r²SCAN", "before_relaxation": {"source": "a calculated one from the Alexandria database", "space_group": "Cmmm", "cell": {"a": 4.691, "b": 14.095, "c": 6.573}, "sites": [["Sc", "4k", 0, 0, 0.2652], ["Sc", "8n", 0, 0.3271, 0.2538], ["Mg", "2b", 0.5, 0, 0], ["Cu", "2c", 0.5, 0, 0.5], ["Cu", "4i", 0, 0.1535, 0], ["Cu", "4j", 0, 0.1665, 0.5]]}}, "values": {"formation_energy_eV_per_atom": -0.198, "energy_above_hull_meV_per_atom": 37, "cohesive_energy_eV_per_atom": 3.98, "band_gap_eV": 0.0, "states_at_fermi_level_per_eV_per_atom": 0.67, "unenhanced_sommerfeld_coefficient_mJ_per_K2_per_mol_of_atoms": 1.58, "density_g_per_cm3": 4.75, "volume_Å3_per_atom": 17.82, "magnetic_order": "none", "dimensions_of_bonding": 3, "is_polar": false, "nearest_neighbours_Å": {"Sc–Cu": 2.77, "Sc–Mg": 2.91}, "neighbours": {"Sc1": "6 Cu (2 at 2.77, 2 at 2.78 and 2 at 2.79 Å), 2 Mg at 2.91 Å and 6 Sc (1 at 3.08, 4 at 3.35 and 1 at 3.52 Å)", "Sc2": "7 Cu at 2.77 to 2.96 Å, 1 Mg at 2.94 Å and 6 Sc at 3.17 to 3.36 Å", "Mg": "8 Sc (4 at 2.91 and 4 at 2.94 Å) and 6 Cu (4 at 3.15 and 2 at 3.30 Å)", "Cu1": "8 Sc (4 at 2.78 and 4 at 2.91 Å), 4 Cu at 3.29 Å and 2 Mg at 3.30 Å", "Cu2": "8 Sc (2 at 2.77, 4 at 2.88 and 2 at 2.96 Å), 2 Mg at 3.15 Å and 2 Cu at 3.30 Å", "Cu3": "8 Sc (2 at 2.77, 2 at 2.79 and 4 at 2.83 Å) and 6 Cu (4 at 3.29 and 2 at 3.30 Å)"}, "lowest_mixture_of_other_formulas": [{"formula": "Sc2MgCu2", "space_group": "P4/mbm", "share_of_atoms": 0.417, "formation_energy_eV_per_atom": -0.224, "structure_is_by_analogy": true}, {"formula": "ScCu", "space_group": "Pm-3m", "share_of_atoms": 0.333, "formation_energy_eV_per_atom": -0.27, "structure_is_from": "the Materials Project"}, {"formula": "Sc2Cu", "space_group": "Pnma", "share_of_atoms": 0.25, "formation_energy_eV_per_atom": -0.205, "structure_is_by_analogy": true}], "energy_above_that_mixture_meV_per_atom": 37}, "notes_on_the_results": {"notes": ["No lower state came from starting with parallel or opposed spins."]}, "run_times": {"relaxation_and_ground_state": ["The learned potential PET-MAD, first guess at the structure, which DFT may not use (12 atoms): 10 s on 4 vCPUs (AMD EPYC).", "r²SCAN single point, 13 runs (12 atoms): from 12 s (144 k-points, light settings) to 38 s (144 k-points, spin-polarised, light settings) on 4 vCPUs (AMD EPYC), summing to 5.9 min.", "r²SCAN single point, 5 runs: from 10 s (12 atoms, 432 k-points) to 17 s (24 atoms, 72 k-points, spin-polarised, light settings) on 16 vCPUs (AMD EPYC), summing to 73 s.", "r²SCAN relaxation (12 atoms, 200 k-points, 5 steps): 14 s on 16 vCPUs (AMD EPYC).", "r²SCAN single point with band energies (12 atoms, 192 k-points, bands at 188 k-points): 14 s on 16 vCPUs (AMD EPYC).", "Together these used 51 vCPU-minutes."]}}